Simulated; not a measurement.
{"formula": "CsLiSO4", "space_group": "Pnma", "property": "Seebeck coefficient against doping and temperature", "of": {"carriers": "holes"}, "method": {"name": "Boltzmann equation at a constant relaxation time, on HSE06's bands with spin–orbit coupling, as our own script fitted them to its levels and r²SCAN's", "program": "The DFT code and BoltzTraP2 26.3.1", "known_error": "In our only tests with gaps over 1 eV in r²SCAN, on three oxides and TiCoSb, whose gaps reach 2.2 eV, it fell short of all 14 measured coefficients, typically by a third. Our checks add no k-points between the lines that a note describes, so a value can occasionally be off by several times what they show, above all where many bands cross near an edge, as in a supercell."}, "notes": ["Each mass is that of one parabolic band with as many holes and the same conductivity or Seebeck coefficient.", "The values without an axis are for grains of all orientations side by side.", "While one sign of carrier conducts, the coefficient depends on how the relaxation time changes with energy, and not on its length. The second set of values has scattering in proportion to the density of states, which in doped crystals missed measurements by more, nearly always falling short, and sometimes had the wrong sign.", "Doping only moves the Fermi level in the static crystal's bands, which is crude at 10²¹ per cm³. Phonon drag and polarons are left out, and whether the crystal can be so doped or so heated isn't calculated.", "The remaining notes are on the crystal's structure and ground state.", "The gap in r²SCAN is typically 20 to 30% too narrow, by our tests."], "caution": "Some of these results are doubtful; see the notes after them.", "values": {"net_doping_per_cm3": [1e+18, 1e+19, 1e+20, 1e+21], "seebeck_coefficient_microvolt_per_K": {"300 K": [713, 515, 318, 133], "600 K": [800, 602, 404, 211], "900 K": [848, 650, 451, 255]}, "seebeck_coefficient_with_scattering_by_density_of_states_microvolt_per_K": {"300 K": [668, 470, 271, 72], "600 K": [746, 547, 349, 152], "900 K": [797, 598, 400, 203]}, "seebeck_coefficient_by_axis_microvolt_per_K": {"a": {"300 K": [919, 720, 519, 290], "600 K": [887, 688, 489, 284], "900 K": [895, 697, 498, 297]}, "b": {"300 K": [701, 503, 305, 116], "600 K": [795, 597, 399, 208], "900 K": [852, 654, 456, 261]}, "c": {"300 K": [708, 509, 312, 123], "600 K": [781, 583, 385, 188], "900 K": [824, 625, 427, 229]}}, "conductivity_over_relaxation_time_1e18_per_ohm_m_s": {"300 K": [0.0071, 0.071, 0.7, 5.6], "600 K": [0.0037, 0.037, 0.37, 3.2], "900 K": [0.0024, 0.024, 0.24, 2.2]}, "conductivity_over_relaxation_time_by_axis_1e18_per_ohm_m_s": {"a": {"300 K": [0.00085, 0.0085, 0.089, 1.3], "600 K": [0.0014, 0.014, 0.14, 1.4], "900 K": [0.0012, 0.012, 0.12, 1.2]}, "b": {"300 K": [0.01, 0.1, 0.98, 7.5], "600 K": [0.0048, 0.048, 0.47, 4.1], "900 K": [0.0031, 0.031, 0.31, 2.8]}, "c": {"300 K": [0.01, 0.1, 1.0, 8.1], "600 K": [0.0049, 0.049, 0.49, 4.2], "900 K": [0.0029, 0.029, 0.28, 2.6]}}, "fermi_level_below_the_valence_band_top_eV": {"300 K": [-0.16, -0.1, -0.04, 0.03], "600 K": [-0.39, -0.27, -0.15, -0.02], "900 K": [-0.64, -0.46, -0.28, -0.1]}, "conductivity_mass_in_electron_masses": {"300 K": [4.0, 4.0, 4.0, 5.0], "600 K": [7.6, 7.6, 7.7, 8.7], "900 K": [12, 12, 12, 13]}, "seebeck_mass_in_electron_masses": {"300 K": [5.5, 5.5, 5.4, 5.2], "600 K": [5.4, 5.4, 5.4, 5.3], "900 K": [5.2, 5.2, 5.2, 5.1]}, "highest_power_factor_over_relaxation_time_1e10_W_per_m_K2_s": {"300 K": 11, "600 K": 14, "900 K": 14}, "doping_at_that_power_factor_per_cm3": {"300 K": 5e+20, "600 K": 1e+21, "900 K": 1e+21}, "seebeck_coefficient_at_that_power_factor_microvolt_per_K": {"300 K": 179, "600 K": 211, "900 K": 255}, "gap_of_these_bands_eV": 7.13}, "structure": {"cell": {"a": 8.659, "b": 5.456, "c": 9.567}, "sites": [["Cs", "4c", 0.0034, 0.25, 0.2184], ["Li", "4c", 0.3204, 0.25, 0.9171], ["S", "4c", 0.2091, 0.25, 0.5798], ["O", "4c", 0.0391, 0.25, 0.5783], ["O", "4c", 0.2653, 0.25, 0.7255], ["O", "8d", 0.2316, 0.5291, 0.0071]], "relaxed_in": "r²SCAN", "starting_structure": "a measured one from the Crystallography Open Database"}, "ground_state": {"method": "r²SCAN", "program": "dft", "energy_above_hull_meV_per_atom": 0, "magnetic_order": "none"}, "notes_on_the_results": {"notes": ["The bands are r²SCAN's, corrected by a fit to HSE06's own levels at 36 k-points. Near the edges the fit misses a point that is left out of it by about 4 meV, on average.", "The bands have a gap of 7.13 eV, against a gap of 6.11 eV in r²SCAN with spin–orbit coupling.", "Within 0.3 eV of their top, the valence bands have maxima at Γ (one valley), at the zone-boundary point k = (0.5, 0, 0) (one valley, 0.01 eV lower), at the zone-boundary point k = (0, 0.5, 0.5) (one valley, shared by 2 bands, 0.07 eV lower), at Γ (one valley, 0.10 eV lower) and further off at other points. Here k is in the reciprocal axes of the conventional cell. Valleys with a barrier of under 15 meV between them count as one. Where two bands cross, the interpolation can make the crossing look like a valley.", "The sums count the calculated bands' states within 1.2 eV of the band edges, with BoltzTraP2's limit on the Fermi function's argument (fd._FD_XMAX) set to 60. For the second set, our script finds the mean squared velocity at each energy in bins of 0.005 meV, on up to eight randomly shifted k-meshes.", "BoltzTraP2 interpolated the bands from 233 k-points that symmetry leaves distinct, and misses further points near the edges by about 1 meV. The crystal's lattice planes lie up to 9.6 Å apart, so each k-point near a band edge was put on a line of 12 across the zone, at right angles to those planes. As a check, the sums were repeated with lines of half as many, and with a Fourier series that is smoother from one line to the next, each time with other random shifts. That changes the given tables of Seebeck coefficients and conductivities by 2% or less, with a coefficient's size taken as at least 86 μV/K and at most 500.", "The highest power factor is sought among the dopings of 10¹⁷ to 10²¹ per cm³ that give the coefficient the carriers' own sign, and leave the Fermi level within 0.5 eV of the gap. At 600 and 900 K it is still rising at one of those limits."]}, "run_times": {"this_property": ["r²SCAN+SOC single point with band energies, 4 runs (28 atoms, 24 k-points): from 29 s (bands at 25 k-points) to 98 s (bands at 57 k-points) on 16 vCPUs, summing to 3.3 min.", "Gaussian-process model of a hybrid's correction to the bands, 3 runs: 1 to 2 s each on 4 vCPUs (AMD EPYC), summing to 4 s.", "HSE06+SOC single point with band energies, 3 runs (28 atoms, 12 k-points, light settings): from 1.8 min (bands at 9 k-points) to 3.1 min (bands at 12 k-points) on 32 vCPUs (Intel Xeon), summing to 6.9 min.", "r²SCAN+SOC single point with band energies, 2 runs (28 atoms, 24 k-points): 81 s (bands at 81 k-points) and 3.0 min (bands at 80 k-points) on 16 vCPUs (Intel Xeon).", "BoltzTraP2, band interpolation and Boltzmann transport, 3 runs (28 atoms, 16 bands): from 15 s to 16 s (both of those: 233 irreducible k-points) on 4 vCPUs (AMD EPYC), summing to 46 s.", "BoltzTraP2, band interpolation and search for valleys (28 atoms, 16 bands, 78 irreducible k-points): 3 s on 4 vCPUs (AMD EPYC).", "Together these used 5.8 vCPU-hours."]}}